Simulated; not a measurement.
{"formula": "SrAgIn2", "space_group": "R3m", "property": "electric field gradients and quadrupole couplings", "method": {"name": "r²SCAN", "program": "dft", "known_error": "In our tests on 74 crystals, 83 quadrupole couplings of various elements lay typically 10% from the measured ones, and within 25% four times in five, though small ones can be far off."}, "notes": ["The gradients are for atoms at rest. Vzz is the tensor's principal value of largest size. A coupling is the size of eQVzz/h, for the isotope's tabulated quadrupole moment Q (Stone, IAEA, INDC(NDS)-0833, 2021). A site's number counts its element's sites in the structure's order.", "Spin–orbit coupling is left out, which can move the gradients at and beside In. In our tests it moved some heavy elements' by next to nothing, and Bi's in Bi₂Se₃ by over half."], "caution": "Some of these results are doubtful; see the notes after them.", "structure": {"cell": {"a": 4.754, "c": 17.628}, "sites": [["Sr", "3a", 0, 0, 0], ["Ag", "3a", 0, 0, 0.19], ["In", "3a", 0, 0, 0.5432], ["In", "3a", 0, 0, 0.7891]], "relaxed_in": "r²SCAN", "starting_structure": "a calculated one from the Alexandria database"}, "values": {"sites": {"Sr": {"Vzz_1e21_V_per_m2": -2.43, "asymmetry": 0.0, "isotope": "87Sr", "quadrupole_coupling_size_MHz": 17.9, "highest_NQR_line_MHz": 2.99}, "Ag": {"Vzz_1e21_V_per_m2": 8.37, "asymmetry": 0.0}, "In1": {"Vzz_1e21_V_per_m2": 10.4, "asymmetry": 0.0, "Vzz_axis": "along c", "isotope": "115In", "quadrupole_coupling_size_MHz": 194, "highest_NQR_line_MHz": 32.4}, "In2": {"Vzz_1e21_V_per_m2": 0.92, "asymmetry": 0.0, "Vzz_axis": "along c", "isotope": "115In", "quadrupole_coupling_size_MHz": 17.3, "highest_NQR_line_MHz": 2.88}}}, "ground_state": {"method": "r²SCAN", "program": "dft", "energy_above_hull_meV_per_atom": 93, "magnetic_order": "none"}, "notes_on_the_results": {"notes": ["By Löwdin's projections, In1's p orbital along the axis of Vzz holds 0.74 electrons, and the two across it 0.81 each on average; In2's p orbital along the axis of Vzz holds 0.75 electrons, and the two across it 0.73 each on average. These counts move charge from anions to cations, so they compare only between sites with like neighbours, and to about 0.03 electron. In our tests an imbalance of under 0.2 electron followed the gradient poorly.", "At Sr and Ag, a coarser mesh of k-points may change the gradient by up to a quarter, or by 0.04 × 10²¹ V/m² where it is small.", "The remaining notes are on the crystal's structure and ground state.", "Another structure of this formula, one from OQMD in space group Cmcm, lies 70 meV per atom below the crystal."]}, "run_times": {"this_property": ["r²SCAN single point with electric field gradients, 2 runs (4 atoms): 21 s (4,000 k-points) and 31 s (8,640 k-points) on 16 vCPUs (Intel Xeon).", "r²SCAN single point (4 atoms, 1,936 k-points): 71 s on 4 vCPUs (Intel Xeon).", "Together these used 19 vCPU-minutes."]}}